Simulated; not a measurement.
{"series": "Interstitials at the 90° Shockley partial (Al core; double period) in AlAs", "what_changes": "the defect", "about": "These values are gathered from the members' own records, and the series may have further members that aren't given here. A pair of members is compared in the methods that have both. The methods disagree on it if two put it in opposite orders, each by more than any stated margin, and it's otherwise too close to tell if one is within that margin. Signs are counted likewise. A percentage is null where the mean size is within the margin. Agreement between methods doesn't show that they're right.", "quantities": [{"quantity": "the binding energy at the best place found, with the Fermi level at mid-gap unless a note says otherwise, in eV (positive for attraction)", "methods_and_checks": ["Plane-wave PAW DFT, on periodic arrays of dislocations 1 to 4 nm apart. r²SCAN relaxed the structures, and the other methods are single points. This kind of calculation missed its small check against measurements. In Si, r²SCAN binds neutral O 44% and neutral B 90% more strongly than measured, and neutral Au 53% more weakly, though measurements average over sites. A weaker check of sites, mostly against images of nitride alloys, passed with 9 of 10: in eight cases in GaN, AlN and diamond (four from one experiment) r²SCAN puts the solute on the observed side of the core, as its size alone would, and in GaN it picks the dislocation that gathers more Al, but not the one that gathers more Mg. Binding energies in other hosts, and the charge levels, are unchecked."], "members": [{"member": "H", "note": "Its charge is +1 at the core and −1 in the perfect crystal. Its record lists doubts.", "r²SCAN": 2.12, "HSE06": 2.23, "dielectric-dependent r²SCAN hybrid": 2.29}, {"member": "Li", "note": "Its charge is +1 at the core and +1 in the perfect crystal. Its record lists doubts."}, {"member": "Be", "note": "Its charge is +2 at the core and +2 in the perfect crystal. Its record lists doubts."}, {"member": "O", "note": "Its charge is +2 at the core and 0 in the perfect crystal. Its record lists doubts.", "r²SCAN": 3.42, "HSE06": 3.42, "dielectric-dependent r²SCAN hybrid": 3.58}, {"member": "F", "note": "Its charge is +1 at the core and −1 in the perfect crystal. Its record lists doubts.", "r²SCAN": 2.34, "HSE06": 2.49, "dielectric-dependent r²SCAN hybrid": 2.53}, {"member": "Ni", "note": "Its charge is +1 at the core and 0 in the perfect crystal. Its record lists doubts.", "r²SCAN": 1.0, "HSE06": 1.18, "dielectric-dependent r²SCAN hybrid": 1.16}, {"member": "Cu", "note": "Its charge is +1 at the core and +1 in the perfect crystal. Its record lists doubts.", "r²SCAN": 1.04, "HSE06": 0.92, "dielectric-dependent r²SCAN hybrid": 1.02}, {"member": "Zn", "note": "Its charge is +2 at the core and +2 in the perfect crystal. Its record lists doubts."}]}]}